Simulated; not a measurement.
{"formula": "AuSb4", "space_group": "P2_1/c", "property": "optical response and colour of a metal", "method": {"name": "r²SCAN+rVV10", "program": "dft", "known_error": "In our tests on 21 metals, its reflectance near 633 nm missed the measured one by 4 percentage points in the median, but by 19 to 28 in copper, TiN and AuAl₂, and in an earlier test by 38 in VN."}, "notes": ["The spectrum is that of independent particles, without local fields or spin–orbit coupling. The free electrons' damping isn't calculated, but taken as 0.1 eV. The transitions between bands are smeared by 0.1 eV, and their lifetimes, which would smooth peaks and dips, are left out.", "A reflectance is a flat surface's at normal incidence, and the colour is that of its mirror reflection in daylight. They and ε are means over polarisations. The film is free-standing and has that mean ε, and the sunlight is AM1.5G. The sphere is far smaller than the wavelength, and a value for a range is a mean over photon energy. The dip is the lowest clear local minimum from 390 to 750 nm, and its place is only rough.", "r²SCAN+rVV10 puts the filled d bands of Au too high, so any transitions from them begin too low, in a true metal by some tenths of an eV.", "The lowest plasmon is taken as the first energy at which ε₁ rises through zero with an ε₂ under 2, or under 5 if that zero is sharp. The strongest peak of energy loss can lie far higher. Over 8 eV ε₁ often grazes zero, so the plasmon can be many eV wide, and another zero could have counted. Its energy hasn't been tested against measurement."], "structure": {"cell": {"a": 6.039, "b": 6.005, "c": 7.967, "beta": 101.01}, "sites": [["Au", "2a", 0, 0, 0], ["Sb", "4e", 0.2056, 0.1874, 0.75], ["Sb", "4e", 0.362, 0.6705, 0.0616]], "relaxed_in": "r²SCAN+rVV10", "starting_structure": "a calculated one from the Alexandria database"}, "values": {"unscreened_plasma_energy_of_free_electrons_eV": 3.76, "least_unscreened_plasma_energy_over_polarisations_eV": 3.59, "polarisation_of_plasmon_and_onset": "none, as they are those of the mean ε", "lowest_plasmon_eV": 15.06, "interband_onset_eV": null, "reflectance_percent": {"450 nm": 54, "550 nm": 55, "633 nm": 57, "650 nm": 57}, "permittivity_at_633_nm": {"ε1": 1.6, "ε2": 26}, "dip_in_reflectance": {"wavelength_nm": 460, "reflectance_percent": 54}, "interband_ε2": {"0.5 eV": 45, "0.75 eV": 41, "1 eV": 38, "1.25 eV": 32, "1.5 eV": 27, "2 eV": 25, "3 eV": 21, "5 eV": 5.9}, "colour_CIELAB": {"L*": 79, "a*": 1, "b*": 1, "C*": 1}, "sunlight_absorbed_by_an_opaque_piece_percent": 41, "daylight_through_a_10_nm_film_percent": 19, "width_of_hyperbolic_range_eV": 0.0, "absorption_of_a_small_sphere_in_water_um2_per_um3": {"400 to 700 nm": 12, "700 to 1350 nm": 4.6}, "mean_interband_ε2_from_800_to_2500_nm": 36}, "ground_state": {"method": "r²SCAN+rVV10", "program": "dft", "energy_above_hull_meV_per_atom": 80, "magnetic_order": "none"}, "notes_on_the_results": {"notes": ["The free electrons' plasma energy is 3.76 eV (3.9 at 16° from c, 3.8 along b and 3.6 at 27° from a). The mean ε₁ first rises through zero at 0.70 eV, but with an ε₂ of 46 that is too damped to count as a plasmon. The lowest zero that is sharp, or has little loss, is the plasmon at 15.06 eV.", "The mean ε₂ of the transitions between bands is already over 1 at 0.3 eV, the lowest energy that is looked at, so no onset is given. A clear window, in which it stays under 1 just above the plasmon, is looked for only where the plasmon lies under 5 eV.", "At 633 nm, by axis, ε is −1.2 + 26i at 36° from a, −0.36 + 26i along b and 6.5 + 26i at 25° from c. Depending on the polarisation, the reflectance runs from 55 to 58%, a contrast of 3 points.", "The absorption of a small sphere of it in water has no strong, clear peak between 0.5 and 5 eV, but rises to 80 μm² per μm³ by 5 eV. The sphere's plasmon needs ε₁ near −3.5 and a small ε₂.", "From 1.86 eV to 3.12 eV, ε₁ is negative for one polarisation and positive for another, and that is the widest of several such stretches. But to count as hyperbolic it has to be larger in size than ε₂ in both, and no such range is 0.05 eV wide. Within that stretch it comes nearest at 2.88 eV, where ε is −4.5 + 24i at 17° from a and 1.9 + 17i at 28° from c."]}, "run_times": {"this_property": ["r²SCAN+rVV10 single point with independent-particle optics (10 atoms, 200 k-points, 158 bands, k·p interpolation between the k-points): 50 s on 16 vCPUs (AMD EPYC)."]}}